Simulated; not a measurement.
{"step": "CH3CH2CH2C* → CH3CH2CHC* + H*", "face": "hexagonal MoSi₂(10-11)", "about": "Part of a network of reactions for the thermal atomic layer deposition of MoSi2 on itself. The slab was cut from the crystal at rev-vdW-DF2's lattice (a = 4.612, c = 6.600 Å), and is 6.8 Å thick, with its lowest 45% of atoms held and Si outermost. In rev-vdW-DF2 it had the lowest surface energy, by only 0.7%, of 24 endings of 6 low-index faces that aren't polar, each in its smallest cell, at chemical potentials midway between those of the film's equilibria with its two neighbouring solids. In rev-vdW-DF2's tests of this slab with Cl, CO and an adatom, a finer k-mesh than the energies' moved an energy of adsorption by up to 0.02 eV (1.5%), a wider cell (where the site was the same) by 0.02 eV (1.3%), and more held layers by 0.03 eV (2.0%), where the percentages are of those energies' mean size. The solid MoSi2 of a cycle's reactions is the usual form, against which this one's static energy is +0.028 eV an atom in rev-vdW-DF2. The film is taken to be this form of the crystal, though it may grow in another, or be amorphous.", "method": "Plane-wave PAW DFT in our DFT code. rev-vdW-DF2 made the structures and vibrations, from starts that learned potentials proposed, and r²SCAN+rVV10, optB88-vdW and RPBE are single points on those structures. optB88-vdW is close kin to rev-vdW-DF2, so their agreement shows little, and RPBE has no dispersion, so it binds large fragments too weakly. A star marks what is adsorbed. Each fragment is alone in its cell on a clean face, where a film that grows is crowded and rough. Energies are electronic, with no zero-point energy unless they say so. The slab is Mo18Si42, with its lowest 27 atoms held, in a cell of 1.07 nm² by 25 Å, with a dipole correction. Its k-mesh is 2×2 shifted for structures and 3×3 for energies, which are extrapolated from a Gaussian smearing of 0.2 eV. Each energy had a search for lower electronic states. rev-vdW-DF2's also tested for a magnet, and the other methods have spin only where it found one. Wavenumbers are with the slab held still, so by the reduced mass the stretch of a bond to one of its atoms is too low, by up to about half where that atom is much the lighter. Reactants and products are each at their lowest found, and apart, from runs that aren't among those timed here. Atoms count as bonded within 1.22 times the sum of their covalent radii plus 0.1 Å, and hollows of different stacking aren't told apart.", "search": "The learned potential PET-MAD began 18 scans and 40 guesses with the bonds half made, and refined the lowest, which it also tried at 24 other places. Another learned potential climbed from 32 copies of the lowest tops. DFT tried 4 of the lowest paths, and a lower one may exist. Moves between sites and conformers are taken to be faster than the step. One calculator jumped between all these structures, which is the likely cause of any warning on its trajectory's energy.", "known_errors": ["Against 15 barriers of small molecules on Ru, Rh, Ir and NiAl, derived from measurements (three are those of functionals that match molecular beams, one of them RPBE), the mean absolute error was 0.41 eV (46% of the mean size) in rev-vdW-DF2, 0.50 (55%) in r²SCAN+rVV10, 0.35 (39%) in optB88-vdW and 0.16 (18%) in RPBE. On average rev-vdW-DF2 put the 7 from the gas 0.56 eV (77%) too low, the 5 splittings on the surface 0.29 eV (31%) too low and the 3 recombinations 0.28 eV (22%) too high. In rev-vdW-DF2, 29 differences between them of over 0.2 eV (0.87 on average) were 58% off, and 86% had the right sign. So rev-vdW-DF2 missed our pass mark (0.2 eV and 25%, with differences under 50% off and 85% right in sign). RPBE met it. Trends between faces are barely tested. No measured case had a halogen, a precursor or a large ligand, or was on Mo or a silicide.", "A random 162 steps were searched again on PET-MAD alone, about three times as hard and from another seed. In rev-vdW-DF2 its top was over 0.1 eV lower (about 14% of a typical barrier) in 24, and that much higher in 11. Only 10 of the lower ones were converged saddles that lead to the products, and those were at most 0.5 eV lower.", "As a test of the program alone, VASP made r²SCAN+rVV10 single points on the same structures for 1099 steps of smaller fragments without spin. Its barriers differed from our DFT code's by a mean 0.004 eV (0.6% of their mean size), and by at most 0.03."], "outcome": "The top is a saddle that was converged on DFT's forces, with a negative curvature along its mode. DFT relaxations from its two sides gave the structures before and after it. Those could stop at 0.05 eV/Å, so either may be a shelf and no true minimum.", "top_above_the_reactants_eV": {"rev-vdW-DF2": 0.36, "r²SCAN+rVV10": 0.29, "optB88-vdW": 0.42, "RPBE": 0.54, "range": "0.25 eV, 62% of their mean size (0.13 eV without RPBE)"}, "reaction_energy_eV": {"rev-vdW-DF2": -0.17, "r²SCAN+rVV10": -0.27, "optB88-vdW": -0.13, "RPBE": -0.03, "range": "0.24 eV, 160% of their mean size (0.14 eV without RPBE)", "signs": "too near zero to tell"}, "rates": {"about": "By transition-state theory, at kT/h over the highest in free energy of the top and the two sides, with no tunnelling, diffusion or count of equivalent paths. Where two fragments meet, a constant is per site, and is to be multiplied by both coverages. The adsorbate's atoms vibrate harmonically on a rigid slab, with imaginary modes and those under 50 cm⁻¹ raised to that, which understates the entropy of what is loosely bound.", "°C": [200, 300, 400], "forward": {"rev-vdW-DF2_zero_point_change_to_the_top_eV": -0.15, "rev-vdW-DF2_prefactor_over_the_top_at_300_°C_per_s": "3.6e+12", "log10_rate_constant_per_s": {"rev-vdW-DF2": [10.3, 10.8, 11.1], "r²SCAN+rVV10": [11.0, 11.3, 11.6], "optB88-vdW": [9.7, 10.2, 10.6], "RPBE": [8.4, 9.1, 9.7], "range": [2.6, 2.2, 1.9], "range_without_RPBE": [1.3, 1.1, 1.0]}}, "backward": {"rev-vdW-DF2_zero_point_change_to_the_top_eV": -0.04, "rev-vdW-DF2_prefactor_over_the_top_at_300_°C_per_s": "5.5e+12", "log10_rate_constant_per_s": {"rev-vdW-DF2": [7.5, 8.5, 9.1], "r²SCAN+rVV10": [7.2, 8.2, 8.9], "optB88-vdW": [7.3, 8.3, 9.0], "RPBE": [7.0, 8.1, 8.8], "range": [0.5, 0.4, 0.3], "range_without_RPBE": [0.3, 0.3, 0.2]}}}, "in_rev-vdW-DF2": {"apart": {"CH3CH2CH2C*": "C to 1 Mo and 2 Si", "CH3CH2CHC*": "C to 1 Mo and 2 Si; C to 1 Mo", "H*": "H to 1 Mo and 1 Si"}, "along_the_path": {"before": {"eV_against_the_top_on_the_structures_mesh": -0.14, "parting_C2–H4_Å": 1.2, "bonded": "C to 1 Mo and 2 Si; C to 1 Mo; H to 1 Mo"}, "top": {"eV_against_the_top_on_the_structures_mesh": 0.0, "parting_C2–H4_Å": 1.51, "bonded": "C to 1 Mo and 2 Si; C to 1 Mo; H to 1 Mo and 1 Si"}, "after": {"eV_against_the_top_on_the_structures_mesh": -0.1, "parting_C2–H4_Å": 2.1, "bonded": "C to 1 Mo and 2 Si; H to 1 Mo and 1 Si"}}, "at_the_top": {"bonds_to_the_slab_Å": {"C1–Si(s)": [1.91, 1.91], "C1–Mo(s)": [2.24], "C2–Mo(s)": [2.56], "H4–Si(s)": [1.89], "H4–Mo(s)": [1.96]}, "own_bonds_Å": {"C1–C2": 1.43, "C2–C5": 1.52, "C5–C8": 1.53}, "bader_charge_e": -1.63, "bader_charges_e": {"C1": -1.47, "C2": -0.06, "C5": 0.06, "C8": 0.03}, "work_function_eV": {"clean": 5.07, "with_it": 4.44}, "d_band_centre_of_the_bonded_atoms_when_clean_eV": -0.1, "largest_move_of_a_slab_atom_Å": 0.54, "wavenumbers_cm-1": "596i 57 91 133 197 227 303 408 460 522 657 752 790 872 996 1037 1067 1102 1204 1226 1247 1305 1355 1375 1429 1442 1452 2931 2943 2954 2978 3009 3018", "structure_Å": "C1 0.00 0.00 0.56; C2 -1.05 -0.57 1.34; H3 -1.72 0.15 1.82; H4 -2.11 -1.16 0.44; C5 -0.82 -1.82 2.18; H6 -0.31 -2.59 1.58; H7 -1.79 -2.24 2.48; C8 0.01 -1.47 3.42; H9 1.00 -1.09 3.13; H10 0.14 -2.36 4.05; H11 -0.49 -0.70 4.03; Mo(s) -1.30 -0.48 -1.20; Si(s) 1.18 -1.05 -0.51; Si(s) -0.01 1.85 0.11; Si(s) -3.81 -1.91 0.08"}}, "run_times": ["a search for a fragment's poses with the learned potential PET-MAD (71 atoms): 398 s on 16 vCPUs (AMD EPYC).", "a search for a step's saddles with the learned potential PET-MAD (71 atoms): 1,191 s on 16 vCPUs (AMD EPYC).", "rev-vdW-DF2 search for a saddle and its ends in our DFT code, with the learned potential PET-MAD choosing the steps, 2 runs (71 atoms): 253 to 687 s each on 16 vCPUs (AMD EPYC, Intel Xeon).", "rev-vdW-DF2 relaxation of a slab in our DFT code (60 atoms): 35 s on 16 vCPUs (Intel Xeon).", "rev-vdW-DF2 single point on a slab in our DFT code, with a search for lower electronic states, 3 runs (60 to 71 atoms): 21 to 159 s each on 16 vCPUs (AMD EPYC, Intel Xeon).", "r²SCAN+rVV10 single point on a slab in our DFT code, with a search for lower electronic states, 2 runs (60 to 71 atoms): 94 to 433 s each on 16 vCPUs (Intel Xeon).", "optB88-vdW single point on a slab in our DFT code, with a search for lower electronic states, 2 runs (60 to 71 atoms): 36 to 38 s each on 16 vCPUs (AMD EPYC, Intel Xeon).", "RPBE single point on a slab in our DFT code, with a search for lower electronic states, 2 runs (60 to 71 atoms): 33 to 47 s each on 16 vCPUs (Intel Xeon).", "searches for saddles and their ends with a learned potential, and not DFT (71 atoms): 29 s on one shared H100.", "rev-vdW-DF2 force constants of an adsorbate by finite differences in our DFT code, 2 runs (71 atoms): 302 to 473 s each on 16 vCPUs (AMD EPYC, Intel Xeon)."]}